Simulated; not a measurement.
{"formula": "FeAu2CrS4", "space_group": "P-3m1", "property": "magnetic ordering temperature, exchange couplings and magnons", "method": {"name": "r²SCAN linear response, with a classical Monte Carlo", "program": "The DFT code and UppASD 6.0.2"}, "notes": ["These values belong to the calculated collinear order, which may well not be the real one, and another order would have others.", "The spins are turned slightly, with all the electrons free to relax, and the energy is mapped on E = −Σ J e·e over pairs of unit vectors, so a positive J favours parallel spins.", "The model leaves out anisotropy, which can hold a collinear order against a small gain.", "The Curie–Weiss temperature is much rougher than an ordering temperature, and can have the wrong sign where couplings compete.", "A coupling's neighbours are the number of such pairs that an atom of its first site has, on average.", "The values leave out spin–orbit coupling.", "The remaining notes are on the crystal's structure and ground state.", "r²SCAN's large moments can open a gap in a chalcogenide or pnictide of Fe, Co or Ni that is really a metal, as FeSe is, though a real gap may also be over twice as wide.", "r²SCAN can choose the wrong magnetic order, or give one to a crystal that really has none."], "caution": "Some of these results are doubtful; see the notes after them.", "values": {"neel_temperature_K": null, "mean_field_temperature_K": null, "curie_weiss_temperature_K": -90, "model_keeps_the_order": false, "magnon_bandwidth_meV": null, "mean_spins_with_what_they_induce_μB": {"Fe": 1.02, "Cr": 2.89}, "chief_couplings": [{"pair": "Fe–Fe", "distance_Å": 3.42, "neighbours": 2, "spins": "parallel", "J_meV": 7.66}, {"pair": "Fe–Fe", "distance_Å": 3.42, "neighbours": 4, "spins": "opposed", "J_meV": -1.93}, {"pair": "Fe–Fe", "distance_Å": 6.84, "neighbours": 2, "spins": "parallel", "J_meV": -0.73}, {"pair": "Fe–Fe", "distance_Å": 6.84, "neighbours": 4, "spins": "parallel", "J_meV": -0.28}, {"pair": "Cr–Cr", "distance_Å": 3.42, "neighbours": 4, "spins": "opposed", "J_meV": -3.62}, {"pair": "Cr–Cr", "distance_Å": 3.42, "neighbours": 2, "spins": "parallel", "J_meV": -1.17}, {"pair": "Cr–Cr", "distance_Å": 6.84, "neighbours": 6, "spins": "parallel", "J_meV": -1.97}, {"pair": "Fe–Cr", "distance_Å": 7.12, "neighbours": 2, "spins": "opposed", "J_meV": -1.47}, {"pair": "Fe–Cr", "distance_Å": 7.9, "neighbours": 4, "spins": "opposed", "J_meV": 0.62}, {"pair": "Fe–Cr", "distance_Å": 7.9, "neighbours": 8, "spins": "parallel", "J_meV": 0.46}]}, "structure": {"cell": {"a": 3.422, "c": 14.234}, "sites": [["Fe", "1a", 0, 0, 0], ["Au", "2d", "1/3", "2/3", 0.245], ["Cr", "1b", 0, 0, 0.5], ["S", "2d", "1/3", "2/3", 0.0835], ["S", "2d", "1/3", "2/3", 0.4075]], "relaxed_in": "r²SCAN", "starting_structure": "a calculated one from the Open Quantum Materials Database"}, "ground_state": {"method": "r²SCAN", "program": "dft", "energy_above_hull_meV_per_atom": 35, "magnetic_order": "antiferromagnetic"}, "notes_on_the_results": {"notes": ["In this calculation it is an insulator, with a gap of 0.50 eV. That is judged on a k-mesh, between whose points so narrow a gap may close.", "All of one atom's couplings add up to: Fe +26.4, Cr +4.89 meV. In such a sum each counts as positive where it favours this order. The model fades them out between 7 and 14 Å, and each sum is of the faded ones, though the chief couplings are given whole. Pairs that the crystal's symmetry relates have different couplings in this order, which no Heisenberg model on a rigid lattice would give. One cause may be that the order strains the cell, so that the pairs' lengths differ from those listed by up to 0.02 Å. The couplings are therefore averaged, and then add up to: Fe +0.67, Cr −1.12 meV. In the model, parallel spins lie 5.0 meV per spin above this order, with the structure held.", "Cooled in UppASD, the model ends in a spiral or canted state, 6.7 meV per spin below this order. In that state the Cr–Cr pairs at 3.42 Å that are parallel in this order have a mean cosine of −0.50, and the Cr–Cr pairs at 6.84 Å that are parallel in this order have a mean cosine of −0.50. That is for the averaged couplings. With those that were calculated, a small turn lowers this order's energy markedly, so a canted state or another order may lie lower.", "In a classical Monte Carlo (UppASD) the cooled state orders at 46 K, against 70 K in mean field. Since that state isn't the collinear order that was calculated, neither of its temperatures is given as a value. Couplings from small turns may not hold so far from the calculated order, so they suggest only that turning some spins would lower it.", "The response is on a k-mesh of 120 points, with a smearing of 0.05 eV.", "With the same couplings, quantum spins that all had one S would have mean-field and Curie–Weiss temperatures (S + 1)/S times as large as these classical ones. But the model's moments differ in size, and if the real spins do too, no such factor holds.", "For Cr, Mn, Fe and Ni, r²SCAN's couplings are usually too strong (judging by Alaei et al., arXiv:2504.15764). Classical spins order too low, which partly hides that in the temperature.", "The remaining notes are on the crystal's structure and ground state.", "In its magnetic order, a distortion strains the crystal by up to 0.3% and shifts atoms by up to 0.02 Å, which is averaged out in the structure that is given."]}, "run_times": {"this_property": ["r²SCAN single point (16 atoms, 48 k-points, spin-polarised, light settings): 23 s on 4 vCPUs (AMD EPYC).", "r²SCAN single point with exchange couplings (16 atoms, 120 k-points, spin-polarised): 7.9 min on 16 vCPUs (Intel Xeon).", "UppASD, classical Heisenberg Monte Carlo temperature scan with the model's ground state (4 spins and 292 couplings per cell, supercells of some thousands of spins): 2.9 min on 2 vCPUs (AMD EPYC).", "Together these used 2.2 vCPU-hours."]}}